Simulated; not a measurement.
{"formula": "Cs2TiO2S", "space_group": "Cmcm", "property": "orbital make-up of the electronic states", "method": {"name": "r²SCAN, with Löwdin's projections of the states", "program": "our DFT code", "known_error": "In our tests on 61 crystals, our DFT code and VASP agreed within 0.05 eV on a centre and 1 point on a share nine times in ten, but another choice of orbitals often changes a share by 10 to 60% of itself, and typically moves a centre by 0.1 eV, or by 0.3 for an early metal's d and 0.7 for a metal's p."}, "notes": ["Our DFT code projects the states on free atoms' orbitals, made orthogonal by Löwdin's method, and our own script averages over energy, so counts and shares are approximate.", "A shell's centre is the mean energy of the middle 80% of its filled states, over all its element's atoms, and its marks are the means around their 10% and 90% points. Its count includes its share of the bonds, so a formally empty shell has one too.", "What a shell has below the lowest energy that is counted, as in the 2s bands of N, O and F, is left out, so its count can be short.", "Energies are from the valence-band top, and states are counted down to −12 eV, or −17 for Cs 5p. A shell may have gaps between its marks, so its centre is a mean and needn't be a level. Weight in a distant band can pull a mark far out, and the centre too.", "The shares of the highest filled and the lowest empty state are means over any states that are degenerate with them. Those within 0.3 eV can differ, since a flatter band nearby can outweigh that state.", "The rest of the states lies in shells that aren't named, such as most elements' outer s, or in no orbital, as between the atoms. Most metals' empty p shells aren't projected on, so their neighbours' counts and shares take in part of that weight.", "The empty d shell of Cs isn't projected on, so the other atoms' shares take in part of that weight.", "These states are calculated without spin–orbit coupling, which would split Cs 5p.", "The remaining notes are on the crystal's structure and ground state.", "The gap in r²SCAN is typically 20 to 30% too narrow, by our tests."], "values": {"filled_shells": {"Cs 5p": {"electrons_per_atom": 5.9, "centre_eV": -7.68, "lower_mark_eV": -8.4, "upper_mark_eV": -7.0}, "Ti 3d": {"electrons_per_atom": 2.2, "centre_eV": -2.6, "lower_mark_eV": -4.1, "upper_mark_eV": -1.2}, "O 2p": {"electrons_per_atom": 5.0, "centre_eV": -2.25, "lower_mark_eV": -3.5, "upper_mark_eV": -0.8}, "S 3p": {"electrons_per_atom": 5.1, "centre_eV": -0.9, "lower_mark_eV": -1.9, "upper_mark_eV": -0.3}}, "shares_within_0.3_eV_of_the_valence_band_top_percent": {"S 3p": 79, "O 2p": 14, "Ti 3d": 2, "the rest": 5}, "shares_within_0.3_eV_of_the_conduction_band_bottom_percent": {"Ti 3d": 75, "O 2p": 6, "S 3p": 6, "the rest": 13}, "shares_of_the_highest_filled_state_percent": {"S 3p": 79, "O 2p": 17, "Ti 3d": 1, "the rest": 4}, "shares_of_the_lowest_empty_state_percent": {"Ti 3d": 71, "S 3p": 5, "O 2p": 5, "the rest": 19}}, "structure": {"cell": {"a": 11.357, "b": 8.758, "c": 5.604}, "sites": [["Cs", "8g", 0.1733, 0.1615, 0.25], ["Ti", "4c", 0, 0.557, 0.25], ["O", "8e", 0.3907, 0, 0], ["S", "4c", 0, 0.82, 0.25]], "relaxed_in": "r²SCAN", "starting_structure": "a calculated one, made by putting other elements into a structure from the Materials Project or the Crystallography Open Database and relaxing it with the learned potential PET-OMat"}, "ground_state": {"method": "r²SCAN", "program": "our DFT code", "energy_above_hull_meV_per_atom": 0, "magnetic_order": "none"}, "notes_on_the_results": {"notes": ["The highest energy at which Cs 5p holds most of the states is −6.90 eV, and the next band begins 3.05 eV above that."]}, "run_times": {"this_property": ["Our DFT code, r²SCAN single point with density of states (12 atoms, 80 k-points, 640-point k-mesh for the density of states): 17 s on 16 vCPUs (AMD EPYC)."]}}